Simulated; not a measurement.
{"formula": "BaPtS2", "space_group": "Cmcm", "property": "effective masses", "method": {"name": "r²SCAN+rVV10 without spin–orbit coupling or phonons, as the bare bands' conductivity masses, averaged over each edge's carriers at 300 K", "program": "The DFT code and BoltzTraP2 26.3.1"}, "notes": ["A carrier's mass is the harmonic mean over directions.", "The distance to the next band is the least at one k-point, among the states within 0.1 eV of the edge.", "Spin–orbit coupling on its heavy atoms can change the masses markedly.", "Values are capped at 50 mₑ. A heavier mass is only rough, and the interpolation's noise can make it far too light.", "Coordinates of k are in the reciprocal axes of the conventional cell."], "caution": "Some of these results are doubtful; see the notes after them.", "structure": {"cell": {"a": 6.713, "b": 10.636, "c": 5.701}, "sites": [["Ba", "4c", 0, 0.3483, 0.25], ["Pt", "4a", 0, 0, 0], ["S", "8g", 0.238, 0.095, 0.25]], "relaxed_in": "r²SCAN+rVV10", "starting_structure": "a calculated one from the Alexandria database"}, "values": {"electron_mass_mₑ": 0.64, "electron_masses_by_direction_mₑ": {"along c": 0.42, "along a": 0.86, "along b": 0.92}, "electron_density_of_states_mass_mₑ": 0.7, "effective_density_of_conduction_states_at_300_K_per_cm3": 1.5e+19, "conduction_bottom_at": "Γ", "distance_to_the_next_conduction_band_eV": 0.64, "hole_mass_mₑ": 0.77, "hole_masses_by_direction_mₑ": {"along c": 0.27, "along a": 7.7, "along b": "over 50"}, "hole_density_of_states_mass_mₑ": 3.3, "effective_density_of_valence_states_at_300_K_per_cm3": 1.5e+20, "valence_top_at": "Γ", "distance_to_the_next_valence_band_eV": 0.68}, "ground_state": {"method": "r²SCAN+rVV10", "program": "dft", "energy_above_hull_meV_per_atom": 77, "magnetic_order": "none"}, "notes_on_the_results": {"notes": ["Holes, whose edge lies at Γ: 0.27 mₑ along c, 7.65 along a and 66 along b, with a harmonic mean of 0.77. Their density-of-states mass, with all bands and valleys, is 3.27 mₑ. At the edge's own wavevector, the next band lies 1.02 eV lower. Among the states within 0.1 eV of the edge, that vertical distance falls to about 0.68 eV.", "With spin–orbit coupling the valence top is at a point near k = (0, 0.33, 0), so the holes' masses may differ from these.", "The gap of these bands, 0.17 eV, is well under HSE06's with spin–orbit coupling, 0.92, so a light band's mass is probably too light.", "The remaining notes are on the crystal's structure and ground state.", "In r²SCAN+rVV10, a gap as narrow as this crystal's is often half the real one, or less."], "on_the_method": {"known_error": "These bands' gap is far from HSE06's, which our tests don't cover, and a light band's mass can then be off by a factor of two or more."}}, "run_times": {"this_property": ["r²SCAN+rVV10 single point with band energies (8 atoms, 120 k-points, bands at 54 k-points): 14 s on 4 vCPUs (AMD EPYC).", "r²SCAN+rVV10 single point with band energies, 5 runs (8 atoms, 120 k-points): from 10 s (bands at 256 k-points) to 12 s (bands at 254 k-points) on 16 vCPUs (AMD EPYC), summing to 55 s.", "BoltzTraP2, band interpolation and Boltzmann transport (8 atoms, 2 bands, 760 irreducible k-points): 26 s on 4 vCPUs (AMD EPYC).", "Together these used 17 vCPU-minutes."]}}